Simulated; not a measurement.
{"formula": "Zr2Cr3Mn", "space_group": "C2/m", "property": "surface energy and work function", "of": {"face": "(2 0 -1)", "terminations": ["Zr, with Cr at 0.53 Å beneath it as cut", "Cr2Mn, with Zr at 1.58 Å beneath it as cut"]}, "method": {"name": "r²SCAN on a slab", "program": "dft", "known_error": "In our r²SCAN tests on four faces of Fe and Ni, work functions were 0.25 to 1.0 eV too low, and Fe's mean surface energy matched measurement; other magnets' are untested."}, "notes": ["The slab was started in the crystal's magnetic order, and no other was tried at the face.", "The surface stress is rough: in our test on one face of a metal, it went from 0.8 to 1.9 N/m with the mesh and the thickness.", "The moments are sizes, for each element's outermost atoms, however deep those lie. Each is within a sphere whose radius is about 0.4 of its atom's shortest bond, so a change in that bond at the face changes the value by that alone.", "The cut breaks 25.5 Zr–Cr (2.94 to 3.11 Å), 12.7 Zr–Mn (2.93 to 3.12 Å), 8.5 Cr–Cr (2.57 Å), 4.2 Cr–Mn (2.66 Å) and 4.2 Zr–Zr (3.18 Å) bonds per nm², for the two new faces together.", "The slab's two sides differ, so its energy and stress are their means, and any pair of numbers is in the order of the terminations.", "The slab is bare and stoichiometric. A learned potential (PET-OMat) chose its cut and starting positions, from which r²SCAN relaxed it, with its middle held. A reconstruction may have been missed, and no other thickness was tried.", "The remaining notes are on the crystal's structure and ground state.", "r²SCAN puts the magnetic metals Cr, Fe and Co too low in energy beside many of their compounds, so one that has been made can seem unstable, most of all where that element is among its competing phases.", "r²SCAN can give a metal moments that are too large, or that the real one lacks, and can choose the wrong order.", "r²SCAN's large moments on Cr made several metals' volumes over 5% too large in our tests."], "values": {"mean_surface_energy_J_per_m2": 2.03, "work_function_eV": [3.89, 4.38], "mean_tensile_surface_stress_averaged_over_directions_N_per_m": 0.0, "outer_atoms_move_out_from_slab_middle_A": [{"Zr": -0.16}, {"Mn": 0.04, "Cr": -0.06}], "moment_within_spheres_of_topmost_atoms_μB": [{"Cr": 3.38, "Mn": 3.11}, {"Cr": 3.31, "Mn": 3.75}], "their_moment_within_spheres_in_the_crystal_μB": [{"Cr": 2.64, "Mn": 3.11}, {"Cr": 2.7, "Mn": 3.11}]}, "structure": {"cell": {"a": 8.769, "b": 5.373, "c": 5.32, "beta": 127.34}, "sites": [["Zr", "4i", 0.3749, 0, 0.6242], ["Cr", "2a", 0, 0, 0], ["Cr", "4e", 0.25, 0.25, 0], ["Mn", "2c", 0, 0, 0.5]], "relaxed_in": "r²SCAN", "starting_structure": "a calculated one from the Alexandria database", "slab": {"atoms": 18, "thickness_A": 12.7, "surface_cell": {"a": 5.14, "b": 5.14, "gamma": 117.0}}}, "ground_state": {"method": "r²SCAN", "program": "dft", "energy_above_hull_meV_per_atom": 76, "magnetic_order": "ferrimagnetic"}, "notes_on_the_results": {"notes": ["Another cut of this face gives 2.26 J/m².", "The remaining notes are on the crystal's structure and ground state.", "The crystal's relaxation began in space group R-3m with 6 atoms in the primitive cell, and didn't keep that symmetry."]}, "run_times": {"this_property": ["The learned potential PET-OMat, first guess at the structure, which DFT may not use (6 atoms): 8 s on 4 vCPUs (AMD EPYC).", "The learned potential PET-OMat, screening and relaxations of candidate slabs, 4 runs (at most 96 atoms): from 44 s (1 face) to 3.2 min (12 faces) on 16 vCPUs, summing to 5.5 min.", "r²SCAN relaxation in a fixed cell, 6 runs (spin-polarised, cell with vacuum): from 2.2 min (18 atoms, 64 k-points, 6 steps) to 5.8 min (18 atoms, 56 k-points, 8 steps) on 16 vCPUs (Intel Xeon), summing to 25 min.", "r²SCAN single point, 12 runs (spin-polarised): from 38 s (6 atoms, 1,936 k-points) to 4.9 min (12 atoms, 1,232 k-points) on 16 vCPUs (Intel Xeon), summing to 35 min.", "Together these used 18 vCPU-hours.", "These runs were for 6 cuts of its faces together."]}}